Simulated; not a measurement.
{"material": "amorphous SiO₂", "defect": "Sc in place of Si", "method": "These results are calculated by density functional theory, in the hybrid HSE06 unless a key names another functional. The film is modelled by 6 periodic cells, with no surface, which were chosen from 12 for a low energy, a wide gap and few dangling bonds. First the learned potential PET-MAD-S 1.6 quenched them from the melt at about 80 K/ps, with springs to keep hot anions from pairing. r²SCAN then aged each by keeping whichever of over 100 local disturbances lowered it, and r²SCAN+rVV10 relaxed it to zero stress. Plain r²SCAN then relaxed its atoms once more. Each site is a random Si atom of a cell. The film only relaxes about the defect, and isn't melted or annealed with it, so an impurity that was there during growth may be bonded otherwise. Our plane-wave PAW DFT code relaxed each charge at fixed volume and spin, first in r²SCAN (500 eV) from distorted starts and from the neighbouring charges' structures, and then in HSE06 (450 eV) from the best of those, at the k-point (¼, ¼, ¼), with Γ too for the band edges. Spin–orbit coupling and zero-point motion are left out. Charged cells have Kumagai and Oba's correction, and vertical levels that of Gake et al., both in our own code, with the film's dielectric constants from perturbation theory in r²SCAN, at Γ in one to three of its cells.", "known_error": "In our tests, mostly on vacancies, H and main-group guests in oxides and nitrides, a site's thermodynamic level in HSE06 moved by 0.05 eV in VASP at the same structures (root mean square), by 0.2 in a cell four times as large, and by 0.2 with 60% more starts, which moved a mean of six sites by 0.1. Most hardly moved, and a few by 1 eV or more. Those starts moved HSE06's vertical levels by 0.4 eV, and formation energies in both HSE06 and r²SCAN by 0.2, apart from two sites in Si₃N₄. Where we compared them, HSE06's gaps of such cells lay from about 1.5 eV under measured ones (SiO₂ and AlN) to about 1 over (Nb₂O₅), so whether a level near an edge is in a real film's gap isn't settled.", "check_against_measurements": "In HSE06, eleven vertical levels in amorphous oxides were 0.9 eV from measured absorption, photoemission and detrapping energies (root mean square), which misses our bar of 0.6, though an absorption also has the attraction that these leave out. The error in a change was 1.2 eV, against 2.1 for predicting none. HSE06's thermodynamic levels in two silicate glasses failed against redox potentials in melts: under 80% of pairs were in order, and changes were worse than predicting none. A melt compensates each charge and these cells don't, and the errors follow the defect's charge, by about 1 eV for each unit.", "warnings": ["Some of these results are doubtful; see the notes after them."], "definitions": "A level is the Fermi level at which two relaxed charges are equal in energy, whatever barrier lies between them. A vertical level keeps the atoms of its first charge, and has no attraction between electron and hole. Each method's edges are its own highest filled and lowest empty levels of the same cell with nothing added. They can be tail states, and they and the film's own traps can lie on the miscoordinated atoms that a fast quench leaves. U is the level at which a charge gains an electron less that at which it loses one. It is given only at sites where every carrier is on or beside the defect, and the spin on the Sc changes in both steps with no bond between anions made or broken, so its mean needn't be the difference of the mean levels. A carrier counts as spread if under about half of it lies in a sphere of 15 atoms' volume. So small a cell can't hold a shallow, hydrogen-like state. A state with no unpaired electron is spin-restricted. Each method has its own state of each charge, which is the lowest that it found, except that one with a spread carrier has to be 0.7 eV lower to count, and one with a carrier trapped elsewhere 0.5 eV. Charges that weren't tried can be lower, as the film itself can trap further carriers. A bond is any contact within 0.45 Å of the covalent radii's sum that no third atom bridges at over 80°. Formation energies have the Fermi level at the method's own valence edge, and exchange atoms with hcp Sc and Si. They leave out what the glass itself gained, where undoing the defect shows a gain. If the Sc held all the change, its formal valence would be the charge plus 4. An atom's spin or share is that in its Voronoi cell.", "charges_tried": ["0", "−1"], "site": "6 of 6", "place_angstrom": [9.39, 3.79, 0.82], "bonds_of_the_Si_that_was_there_in_r2scan": "O at 1.59, O at 1.61, O at 1.63, O at 1.63 Å", "the_host_cells_atoms_by_number_of_bonds_in_r2scan": {"O": {"2": 72}, "Si": {"4": 36}}, "structure_before_relaxing_made_from_the_r2scan_host": {"lattice_angstrom": [[11.895, -0.315, -0.535], [-0.315, 11.763, -0.245], [-0.535, -0.245, 11.568]], "positions_angstrom": {"O1": [7.01, 2.31, 7.44], "O2": [3.79, 7.68, 5.48], "O3": [6.27, 6.72, 5.61], "O4": [5.13, 6.77, 0.76], "O5": [3.93, 9.84, 2.13], "O6": [6.2, 2.15, 0.77], "O7": [4.77, 0.91, 2.58], "O8": [8.99, 0.63, 6.83], "O9": [10.83, 5.07, 5.82], "O10": [11.4, 1.51, 8.77], "O11": [4.18, 3.23, 3.4], "O12": [0.66, 2.2, 5.0], "O13": [10.05, 10.08, 6.47], "O14": [0.04, 6.63, 8.41], "O15": [2.13, 10.5, 0.28], "O16": [8.41, 5.44, 6.81], "O17": [2.08, 1.24, 6.97], "O18": [3.14, 10.77, 6.29], "O19": [2.69, 3.73, 0.5], "O20": [10.22, 3.77, 8.01], "O21": [8.09, 3.7, -0.16], "O22": [11.34, 9.87, 0.41], "O23": [8.19, 1.07, -0.55], "O24": [7.39, 6.51, 1.95], "O25": [7.14, 1.1, 5.07], "O26": [2.71, 5.65, 10.67], "O27": [1.07, 5.8, 0.58], "O28": [11.13, 7.71, 5.82], "O29": [10.66, 0.18, 4.89], "O30": [2.34, 1.82, 2.39], "O31": [4.39, 5.68, 4.0], "O32": [10.57, 6.44, 10.13], "O33": [2.72, 7.92, 7.86], "O34": [10.15, 0.17, 10.63], "O35": [3.76, 1.35, 0.21], "O36": [8.92, 3.07, 5.81], "O37": [5.31, 3.92, 5.64], "O38": [3.78, 5.61, 7.1], "O39": [8.96, 4.37, 2.26], "O40": [5.44, 11.28, 0.52], "O41": [9.53, -0.34, 1.28], "O42": [0.64, 4.11, 9.96], "O43": [2.88, 8.02, 0.55], "O44": [6.59, 4.36, 3.34], "O45": [10.07, 8.13, 8.19], "O46": [5.7, 10.63, 5.77], "O47": [10.46, 4.79, 0.2], "O48": [4.04, 7.93, 10.1], "O49": [5.84, 2.22, 9.77], "O50": [2.49, 10.02, 9.41], "O51": [0.55, 3.34, 7.46], "O52": [8.44, 6.0, 4.28], "O53": [2.68, 3.6, 5.96], "O54": [6.37, 9.0, 1.28], "O55": [4.45, 3.1, 7.88], "O56": [3.46, 1.0, 4.77], "O57": [0.42, 8.62, 10.13], "O58": [10.0, 2.28, 0.91], "O59": [5.52, 7.82, 3.32], "O60": [1.1, 1.72, 0.12], "O61": [11.25, 7.17, 1.14], "O62": [8.12, 10.59, 4.76], "O63": [6.15, 10.86, 3.13], "O64": [8.51, 7.96, 6.07], "O65": [1.36, 9.08, 2.39], "O66": [5.13, 0.51, 7.88], "O67": [4.7, 9.65, 8.07], "O68": [0.16, 11.23, 9.79], "O69": [-0.16, 0.5, 3.05], "O70": [0.94, 11.39, 4.85], "O71": [10.65, 9.41, 2.6], "O72": [1.41, 6.48, 6.14], "Si73": [6.69, 2.12, 11.11], "Si74": [2.58, 0.16, 5.86], "Si75": [11.22, 7.31, 8.96], "Si76": [-0.22, 8.99, 2.05], "Si77": [2.59, 9.38, 1.37], "Si78": [11.45, 6.03, 0.0], "Si79": [4.05, 4.07, 6.67], "Si80": [5.48, 10.26, 1.8], "Si81": [9.93, 8.48, 6.62], "Si82": [5.12, 0.99, 1.01], "Si83": [1.14, 10.05, 10.3], "Si84": [6.65, 11.24, 4.6], "Si85": [8.01, 1.81, 6.27], "Si86": [10.57, 10.74, 1.59], "Si87": [7.88, 6.53, 5.71], "Si88": [9.61, 0.86, 0.18], "Si89": [4.62, 10.83, 6.95], "Si90": [1.51, 4.69, 11.2], "Si91": [9.32, 11.23, 5.64], "Si92": [5.01, 7.03, 4.63], "Si93": [6.11, 7.49, 1.82], "Si94": [2.91, 6.91, 6.63], "Si95": [7.85, 5.31, 2.94], "Si96": [2.47, 2.16, 0.8], "Si97": [-0.25, 3.35, 8.85], "Si98": [0.13, 0.71, 4.62], "Si99": [1.46, 2.62, 6.36], "Si100": [9.59, 4.33, 6.61], "Si101": [5.17, 4.27, 4.07], "Si102": [5.61, 2.02, 8.21], "Si103": [-0.3, 0.79, 10.53], "Si104": [3.52, 8.88, 8.88], "Si105": [3.64, 1.73, 3.36], "Si106": [3.45, 6.96, 11.27], "Si107": [-0.07, 6.61, 6.78], "Sc108": [9.39, 3.79, 0.82]}}, "gap_in_hse06_ev": 7.48, "gap_in_r2scan_ev": 6.37, "levels": [{"charges": "0/−1", "above_valence_edge_in_hse06_ev": 1.76, "below_conduction_edge_in_hse06_ev": 5.73, "above_valence_edge_in_r2scan_ev": 0.99, "notes_on_hse06": ["Here the spin changes on the atoms beside the Sc, and hardly on the Sc itself."]}], "vertical_levels": [{"from_charge": "0", "to_charge": "−1", "above_valence_edge_in_hse06_ev": 3.97, "below_conduction_edge_in_hse06_ev": 3.51}, {"from_charge": "−1", "to_charge": "0", "above_valence_edge_in_hse06_ev": 0.54, "below_conduction_edge_in_hse06_ev": 6.94}], "states_in_hse06": [{"charge": "0", "unpaired_electrons": 1, "carriers": "on or beside the defect", "lowest_of_the_charges_tried_at_fermi_levels": "below 1.76 eV", "formation_energy_in_r2scan_ev": 2.4, "bonds_of_the_added_Sc": "O at 1.86, O at 1.89, O at 1.99, O at 2.01 Å", "atoms_with_most_spin": [{"atom": "O21", "spin": 0.5, "from_the_added_atom_angstrom": 2.0, "bonds": "Si at 1.63, Sc at 2.01 Å"}, {"atom": "O58", "spin": 0.49, "from_the_added_atom_angstrom": 2.0, "bonds": "Si at 1.64, Sc at 1.99 Å"}], "other_minima": [{"uncorrected_energy_over_this_in_hse06_ev": 0.46, "unpaired_electrons": 1}], "unpaired_electrons_tried_in_either_method": [1], "starts": {"HSE06": 3, "r²SCAN": 9}, "largest_force_ev_per_angstrom": 0.026, "relaxed_positions_of_atoms_that_moved_over_0.15_angstrom": {"O3": [6.14, 6.76, 5.75], "O4": [5.28, 6.76, 0.71], "O6": [6.27, 1.89, 0.65], "O11": [4.41, 3.19, 3.35], "O13": [9.9, 10.16, 6.68], "O17": [1.97, 1.14, 6.84], "O18": [3.12, 10.74, 6.12], "O19": [2.73, 3.71, 0.32], "O21": [8.4, 3.06, -0.36], "O22": [11.51, 9.7, 0.47], "O23": [8.07, 0.49, -0.79], "O26": [2.94, 5.63, 10.55], "O27": [1.35, 5.94, 0.38], "O28": [10.92, 7.8, 5.95], "O29": [10.77, 0.11, 5.05], "O30": [2.39, 1.98, 2.37], "O32": [10.63, 6.54, 10.25], "O34": [10.18, -0.09, 10.53], "O38": [3.59, 5.61, 7.1], "O39": [9.1, 4.54, 2.68], "O40": [5.35, 11.14, 0.47], "O41": [9.5, -0.9, 1.07], "O42": [0.78, 4.16, 9.77], "O43": [3.08, 8.05, 0.45], "O44": [6.68, 4.52, 3.61], "O45": [10.05, 8.25, 8.4], "O47": [10.9, 4.64, 0.17], "O48": [4.21, 7.92, 10.0], "O49": [5.84, 2.01, 9.7], "O50": [2.63, 10.03, 9.48], "O51": [0.37, 3.18, 7.36], "O52": [8.38, 6.35, 4.46], "O58": [9.63, 1.67, 0.89], "O61": [11.48, 7.01, 1.25], "O64": [8.3, 8.07, 6.44], "O65": [1.54, 8.95, 2.42], "O66": [5.01, 0.55, 7.7], "O68": [0.34, 11.31, 9.83], "O69": [-0.45, 0.39, 3.05], "O70": [0.99, 11.37, 4.61], "O71": [10.76, 9.22, 2.64], "O72": [1.27, 6.65, 6.17], "Si73": [6.74, 1.66, 10.96], "Si74": [2.57, 0.14, 5.71], "Si76": [-0.04, 8.84, 2.13], "Si78": [11.68, 6.0, -0.01], "Si81": [9.79, 8.57, 6.84], "Si82": [5.07, 0.87, 0.94], "Si86": [10.57, 10.48, 1.57], "Si87": [7.76, 6.65, 5.92], "Si88": [9.48, 0.31, -0.02], "Si90": [1.67, 4.72, 11.01], "Si95": [7.93, 5.47, 3.19], "Si99": [1.35, 2.54, 6.28], "Si106": [3.62, 6.96, 11.18], "Si107": [-0.2, 6.73, 6.85], "Sc108": [9.64, 3.65, 1.11]}}, {"charge": "−1", "unpaired_electrons": 0, "lowest_of_the_charges_tried_at_fermi_levels": "above 1.76 eV", "formation_energy_in_r2scan_ev": 3.38, "correction_included_in_hse06_ev": 0.34, "bonds_of_the_added_Sc": "O at 1.91, O at 1.93, O at 1.94, O at 1.96 Å", "unpaired_electrons_tried_in_either_method": [0], "starts": {"HSE06": 1, "r²SCAN": 7}, "largest_force_ev_per_angstrom": 0.018, "relaxed_positions_of_atoms_that_moved_over_0.15_angstrom": {"O6": [6.23, 1.97, 0.72], "O7": [4.67, 0.81, 2.49], "O11": [4.45, 3.13, 3.44], "O18": [3.1, 10.67, 6.13], "O19": [2.73, 3.76, 0.34], "O21": [8.03, 3.46, -0.44], "O22": [11.48, 9.67, 0.42], "O23": [8.17, 0.76, -0.62], "O26": [2.94, 5.65, 10.53], "O27": [1.31, 5.98, 0.32], "O28": [10.98, 7.77, 5.89], "O30": [2.4, 2.03, 2.37], "O32": [10.61, 6.63, 10.22], "O34": [10.19, -0.05, 10.56], "O39": [9.11, 4.55, 2.56], "O40": [5.35, 11.18, 0.46], "O41": [9.53, -0.78, 1.12], "O42": [0.81, 4.15, 9.75], "O43": [3.06, 8.07, 0.44], "O44": [6.71, 4.5, 3.6], "O45": [10.1, 8.31, 8.31], "O47": [10.86, 4.65, 0.0], "O48": [4.22, 7.94, 10.01], "O49": [5.71, 1.77, 9.75], "O50": [2.64, 10.05, 9.46], "O51": [0.41, 3.18, 7.35], "O52": [8.43, 6.3, 4.43], "O57": [0.53, 8.71, 10.08], "O58": [9.98, 1.8, 1.0], "O61": [11.45, 6.98, 1.22], "O64": [8.37, 8.08, 6.36], "O65": [1.51, 8.94, 2.39], "O66": [4.99, 0.54, 7.59], "O68": [0.34, 11.33, 9.83], "O69": [-0.25, 0.33, 3.0], "O71": [10.75, 9.22, 2.6], "Si73": [6.7, 1.86, 11.01], "Si75": [11.25, 7.45, 9.02], "Si76": [-0.08, 8.82, 2.08], "Si78": [11.63, 6.0, -0.07], "Si81": [9.85, 8.58, 6.74], "Si86": [10.6, 10.5, 1.53], "Si87": [7.81, 6.65, 5.87], "Si88": [9.59, 0.54, 0.13], "Si89": [4.58, 10.8, 6.79], "Si90": [1.67, 4.74, 11.0], "Si95": [7.97, 5.44, 3.13], "Si101": [5.25, 4.26, 4.19], "Si106": [3.62, 6.97, 11.18], "Sc108": [9.48, 3.66, 0.87]}}], "notes_on_the_results": {"warnings": ["HSE06 often shares a hole between two O in silica, as at five of our six sites of Al there, where spin resonance finds it on one."]}}